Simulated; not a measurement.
{"formula": "Rb2NdTbS4", "space_group": "P2/m", "property": "band gap", "method": {"name": "HSE06, without phonons or spin–orbit coupling", "program": "our DFT code", "known_error": "In our tests on six semiconductors with 4f electrons in the core, HSE06's gap was narrower than the measured one, mostly an edge of absorption, by 0.35 eV on average and by up to 0.6."}, "notes": ["Real 4f levels can lie within the gap, and absorb light below it.", "Coordinates of k are in the reciprocal axes of the conventional cell.", "The remaining notes are on the crystal's structure and ground state.", "Nd and Tb are calculated as trivalent, with their 4f electrons held in the core, so those moments and levels are left out. Their PAW files are pslibrary's, regenerated with an added f projector that was set by agreement with VASP."], "values": {"band_gap_eV": 3.12, "gap_type": "direct", "valence_top_at": "Γ", "conduction_bottom_at": "Γ", "least_direct_gap_eV": 3.12}, "structure": {"cell": {"a": 7.149, "b": 4.126, "c": 7.986, "beta": 107.34}, "sites": [["Rb", "1a", 0, 0, 0], ["Rb", "1e", 0.5, 0.5, 0], ["Nd", "1f", 0, 0.5, 0.5], ["Tb", "1g", 0.5, 0, 0.5], ["S", "2m", 0.2399, 0, 0.6987], ["S", "2n", 0.2748, 0.5, 0.3042]], "relaxed_in": "r²SCAN+rVV10", "starting_structure": "a calculated one from the Alexandria database"}, "ground_state": {"method": "r²SCAN+rVV10", "program": "our DFT code", "energy_above_hull_meV_per_atom": 4, "band_gap_eV": 2.53, "magnetic_order_without_4f_moments": "none"}, "notes_on_the_results": {"notes": ["The conduction bands are as low at the zone-boundary point k = (0.5, 0.5, −0.5), to within 0.01 eV."]}, "run_times": {"this_property": ["Our DFT code, HSE06 single point with band energies (8 atoms, 50 k-points, bands at 5 k-points): 1.9 min on 16 vCPUs (Intel Xeon)."]}}